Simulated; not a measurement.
{"formula": "C18H10BrFNNiS10", "space_group": "P1", "property": "band gap and magnetic moments under pressure", "method": {"name": "r²SCAN+rVV10, from cells of slightly less and more volume with the shape and atoms relaxed, at 0 K", "program": "dft", "known_error": "In our tests of r²SCAN on nine mostly stiff crystals without moments, the gap's dE/d ln V was on average 1.0 eV from the measured one and its dE/dP 7 meV per GPa, though a soft crystal's error per GPa can be many times that, and those tests say nothing of a magnet's slopes."}, "notes": ["Its molecules, chains or layers are only weakly bound to one another, so the modulus, and any slope per GPa, is rough.", "The remaining notes are on the crystal's structure and ground state.", "r²SCAN+rVV10 can choose the wrong magnetic order, or give one to a crystal that really has none."], "caution": "Some of these results are doubtful; see the notes after them.", "values": {"gap_slope_with_pressure_meV_per_GPa": -34.6, "gap_slope_with_log_volume_eV": 0.39, "least_direct_gap_slope_with_log_volume_eV": 0.29, "log_moment_slope_with_log_volume": null, "hydrostatic_bulk_modulus_GPa": 11.2}, "structure": {"cell": {"a": 6.177, "b": 9.466, "c": 11.38, "alpha": 67.42, "beta": 77.56, "gamma": 88.72}, "sites": [["N", "1a", 0.0084, 0.0028, -0.0052], ["H", "1a", 0.2346, 0.9771, 0.8394], ["H", "1a", 0.2278, 0.1138, 0.1907], ["H", "1a", 0.3053, 0.1228, 0.9651], ["H", "1a", 0.3612, 0.4818, 0.5254], ["H", "1a", 0.3959, 0.2204, 0.6857], ["H", "1a", 0.6025, 0.8665, 0.2638], ["H", "1a", 0.6501, 0.4127, 0.6562], ["H", "1a", 0.7078, 0.8808, 0.0354], ["H", "1a", 0.8666, 0.9864, 0.3441], ["H", "1a", 0.9528, 0.9291, 0.8526], ["Ni", "1a", 0.4992, 0.9958, 0.5487], ["C", "1a", 0.0047, 0.4613, 0.5813], ["C", "1a", 0.0467, 0.1707, 0.7629], ["C", "1a", 0.0654, 0.0121, 0.8582], ["C", "1a", 0.1064, 0.0622, 0.1609], ["C", "1a", 0.1532, 0.068, 0.0354], ["C", "1a", 0.2152, 0.4103, 0.5899], ["C", "1a", 0.2334, 0.2646, 0.6807], ["C", "1a", 0.3338, 0.2682, 0.349], ["C", "1a", 0.3717, 0.5536, 0.1861], ["C", "1a", 0.4562, 0.6714, 0.7561], ["C", "1a", 0.5351, 0.3256, 0.3508], ["C", "1a", 0.609, 0.4514, 0.9345], ["C", "1a", 0.6563, 0.7303, 0.7582], ["C", "1a", 0.76, 0.9236, 0.2014], ["C", "1a", 0.8153, 0.9311, 0.0749], ["C", "1a", 0.814, 0.3726, 0.6625], ["C", "1a", 0.8408, 0.2291, 0.7514], ["C", "1a", 0.9069, 0.99, 0.2453], ["S", "1a", 0.1823, 0.3971, 0.248], ["S", "1a", 0.244, 0.0806, 0.4426], ["S", "1a", 0.3025, 0.7801, 0.6487], ["S", "1a", 0.3281, 0.7215, 0.0776], ["S", "1a", 0.376, 0.4849, 0.8679], ["S", "1a", 0.6061, 0.5174, 0.2508], ["S", "1a", 0.6476, 0.2872, 0.0484], ["S", "1a", 0.6973, 0.2112, 0.4495], ["S", "1a", 0.7512, 0.9147, 0.6576], ["S", "1a", 0.801, 0.6075, 0.8672], ["Br", "1a", 0.9727, 0.6531, 0.4513], ["F", "1a", 0.6573, 0.1393, 0.8296]], "relaxed_in": "r²SCAN+rVV10", "starting_structure": "a measured one from the Crystallography Open Database"}, "ground_state": {"method": "r²SCAN+rVV10", "program": "dft", "energy_above_hull_meV_per_atom": 264, "band_gap_eV": 0.39, "magnetic_order": "antiferromagnetic"}, "notes_on_the_results": {"notes": ["With 1% less and more volume (steps of 0.01 in ln V), and the shape and atoms relaxed, in the same magnetic order, the pressure changes by +0.12 and −0.11 GPa, which is a bulk modulus of 11.2 GPa. Each 1% of volume changes a by 0.49%, b by 0.45% and c by 0.21%, and the angles too.", "The r²SCAN+rVV10 gap changes by −4 meV when squeezed and by +4 meV when stretched, so dE/d ln V is 0.39 eV and dE/dP is −34.6 meV per GPa.", "The least direct gap changes by −3 meV when squeezed and by +3 meV when stretched, so its dE/d ln V is 0.29 eV and its dE/dP is −25.3 meV per GPa.", "The moments are too weak for a slope, at 0.028 μB per atom. From the squeezed cell to the stretched one, the integral of the spin density's size is 0.028, 0.028 and 0.028 μB per atom.", "A slope of under 1 eV in the volume is within the method's error, so even its sign is unsure.", "The remaining notes are on the crystal's structure and ground state.", "In r²SCAN+rVV10, a gap as narrow as this crystal's is often half the real one, or less."]}, "run_times": {"this_property": ["r²SCAN+rVV10 relaxation in a fixed cell, 11 runs (84 atoms, 36 k-points, spin-polarised): from 2.2 min (2 steps) to 13 min (8 steps) on 16 vCPUs (Intel Xeon), summing to 73 min.", "r²SCAN+rVV10 single point with band energies, 3 runs (84 atoms, 36 k-points, bands at 53 k-points, spin-polarised): 3.0 to 4.6 min each on 16 vCPUs (Intel Xeon), summing to 11 min.", "Together these used 22 vCPU-hours."]}}